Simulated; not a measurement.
{"formula": "C18H8O6Re2", "space_group": "P2_1/c", "property": "point defect", "of": {"defect": "H vacancy", "site": ["H", "4e", 0.1255, 0.682, 0.798]}, "method": {"name": "r²SCAN+rVV10 supercell at one k-point, searched from several starting structures in PBEsol, corrected for its size, and set against HSE06's band edges", "program": "VASP 6.6.1, with our DFT code for the band edges and the permittivity, and pydefect 0.10.1 for the correction"}, "notes": ["The remaining notes are on the crystal's structure and ground state.", "In a crystal of molecules, the gap in r²SCAN+rVV10 was typically 35 to 45% narrower than by G₀W₀ in our tests."], "caution": "Some of these results are doubtful; see the notes after them.", "values": {"stable_charges": null, "transition_levels": null, "formation_energy_with_fermi_level_at_valence_band_top_eV": null, "formation_energy_with_fermi_level_in_mid_gap_eV": null}, "structure": {"cell": {"a": 6.197, "b": 11.577, "c": 11.703, "beta": 97.57}, "sites": [["Re", "4e", 0.242, 0.2147, 0.0856], ["H", "4e", 0.0899, 0.1588, 0.3626], ["H", "4e", 0.1255, 0.682, 0.798], ["H", "4e", 0.2235, 0.7422, 0.0226], ["H", "4e", 0.2503, 0.0635, 0.7243], ["C", "4e", 0.0297, 0.6634, 0.8663], ["C", "4e", 0.082, 0.6948, 0.985], ["C", "4e", 0.083, 0.151, 0.4541], ["C", "4e", 0.1194, 0.0706, 0.121], ["C", "4e", 0.1679, 0.1005, 0.6459], ["C", "4e", 0.2394, 0.0901, 0.5344], ["C", "4e", 0.392, 0.1392, 0.9751], ["C", "4e", 0.4223, 0.0283, 0.5096], ["C", "4e", 0.4837, 0.1858, 0.2004], ["O", "4e", 0.0368, 0.5151, 0.6415], ["O", "4e", 0.368, 0.6703, 0.23], ["O", "4e", 0.4808, 0.0976, 0.9043]], "relaxed_in": "r²SCAN+rVV10", "starting_structure": "a measured one from the Crystallography Open Database"}, "ground_state": {"method": "r²SCAN+rVV10", "program": "our DFT code", "energy_above_hull_meV_per_atom": 321, "magnetic_order": "none"}, "notes_on_the_results": {"notes": ["Charges from +3 to −1 were calculated, in a supercell of 136 atoms whose images lie 12.4 Å apart. There, at one mean-value k-point, away from Γ, VASP relaxed eleven defect structures with PBEsol, and then, with r²SCAN+rVV10, the best at each charge that the defect held. A relaxation stops, often at its first step in the second functional, once it is predicted to gain under 4 meV more in the first or 8 meV in the second, and that gain is counted. One that runs out of steps may have up to 50 meV left. The size correction (after Kumagai and Oba) uses a static permittivity of 3.4 to 4.2 by axis. Of two sites it is on the one that is lowest at a charge of +1, by 0.06 eV in PBEsol. Its other charges were started only there, and on another site its levels may differ. Of the four sites that H has, only three were calculated.", "The band edges are HSE06's, by our DFT code, 3.7 eV apart. Aligned by the mean electrostatic potential, HSE06's valence-band top lies 0.30 eV below r²SCAN+rVV10's, and its conduction-band bottom 0.38 eV above r²SCAN+rVV10's, whose gap is 3.05 eV with the supercell's settings. These values leave out spin–orbit coupling, which hardly changes the ground state's gap. Unless it is said below, a deep level stays put while those edges move, so its depth changes by that edge's shift.", "The defect's levels aren't settled, since at a charge of +2 a run didn't finish or didn't settle.", "The study goes on without counting those runs of the defect, so none of the numbers below is settled. That leaves no calculated state at a charge of +2, though one there may be stable. It may lie far lower, so any formation energy below may be far too high, and any charge beyond those that were calculated is a guess. As the Fermi level rises through the gap, the defect's charge goes from 0 to −1. (0/−1) lies 2.00 eV above the valence-band top and 1.73 eV below the conduction-band bottom.", "At a charge of 0, with one unpaired electron and 81% of the atoms' spin on one C, its nearest C (at first 1.08 Å away) moves by under 0.05 Å on average. At a charge of −1, its nearest C (at first 1.08 Å away) moves about 0.15 Å inwards.", "Formation energy, not settled: 2.50 eV with the Fermi level in mid-gap (2.50 eV at the valence-band top and 0.77 eV at the conduction-band bottom), with a chemical potential, counted from the element at 0 K, of −0.37 eV for H, in equilibrium with elemental C, solid Re₂C from the Materials Project, solid H₂O from the Materials Project and solid ReO₂ from the Materials Project. By these energies the crystal can't form from H₂ and O₂ at 1000 K and 1 bar (−0.71 eV for H and −1.10 eV for O), so, of the growths that its competing phases allow, the one that needs the least of those gases is taken, whether or not it is the best. These energies put the crystal 321 meV per atom above its competing phases of other formulas, so it is taken as level with them, which narrows the chemical potentials' range or fixes them.", "At a charge of −1 the defect can capture a hole from the valence-band top, which frees 2.00 eV. Its luminescence isn't settled, since its levels aren't, so these numbers are only for information. The atoms then move, by 8.7 amu^½ Å in mass-weighted distance, and give 0.60 eV to phonons, so the emission peaks at 1.40 eV. Of that relaxation, 0.07 eV is the correction for the cell's size, mostly for the ions' polarisation beyond it. The motion and its forces are only those within the cell. By the forces that set off that motion, the phonons' mean energy is 101 meV, and so the Huang–Rhys factor is 6.0. That makes the band 0.58 eV wide at half its height in the cold, and 0.59 eV at 300 K. The two states' parabolas cross 0.81 eV up, which is the classical barrier to capture without light. Any error in HSE06's gap passes into these energies.", "At a charge of +2 at least one starting structure didn't settle, or rearranged the whole cell, and is left out. It didn't settle on every site, so a lower one may have been missed."], "on_the_method": {"known_error": "This sort of defect wasn't checked systematically, but donors' levels deeper than 0.1 eV were 0.4 eV from measured ones on average, and anion vacancies' 0.6 eV; formation energies were 0.5 eV off for Schottky and Frenkel pairs, nearly all in halides, and a like calculation of neutral oxygen vacancies was 0.8 eV off."}}, "run_times": {"this_property": ["Our DFT code, r²SCAN single point, 2 runs (68 atoms): 10 s (12 k-points) and 37 s (54 k-points) on 16 vCPUs (Intel Xeon).", "Our DFT code, r²SCAN single point with band energies, 3 runs (68 atoms): from 8 s (12 k-points, bands at 6 k-points) to 52 s (12 k-points, bands at 65 k-points) on 16 vCPUs, summing to 70 s.", "Our DFT code, HSE06 single point (68 atoms, 6 k-points): 2.9 min on 32 vCPUs (Intel Xeon).", "Our DFT code, r²SCAN DFPT Γ-point phonons, permittivity and Born charges with their ground state (68 atoms, 12 k-points, further k-points of its own for the field's response): 4.0 min on 16 vCPUs (Intel Xeon).", "pydefect, finite-size charge corrections, 11 runs: 2 to 3 s each on 4 vCPUs, summing to 27 s.", "Its runs, timed or not, include those on the perfect crystal, and any on an element, but not those behind its hull of competing phases."]}}